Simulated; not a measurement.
{"formula": "SrIrO4", "space_group": "Cmc2_1", "property": "Mössbauer parameters", "of": {"nucleus": "193Ir"}, "method": {"name": "r²SCAN", "program": "dft", "known_error": "These runs use the DFT code's usual PAW data, as the ground state did."}, "notes": ["The hyperfine field rests on the calculated magnetic order, leaves out its orbital and dipolar parts, which can be as large, and isn't given as a value. It has hardly been tested at this nucleus, and may be several times off.", "Spin–orbit coupling is left out, which can move the gradients at and beside Ir. In our tests it moved some heavy elements' by next to nothing, and Bi's in Bi₂Se₃ by over half.", "The gradients are those of the magnetic state, whose order, uneven filling of the orbitals or slight distortion can give a site a gradient or an asymmetry that the structure's symmetry forbids.", "The gradient at Ir depends on how its open d shell is filled, which spin–orbit coupling, left out here, can change. In our tests on four salts of Fe with nearly degenerate d orbitals, the splittings were mostly 1.6 to 3 times too large.", "Where the asymmetry is near 1, the signs and Vzz's axis say little.", "The remaining notes are on the crystal's structure and ground state.", "The ground state's two gaps alone don't show whether spin–orbit coupling has inverted the bands.", "With spin–orbit coupling a gap in r²SCAN is usually too narrow, unless the bands are inverted, so it needn't be nearer the real one than the gap without.", "The magnetic orders were compared without spin–orbit coupling, which is strong on Ir, and can change which is lowest.", "r²SCAN can choose the wrong magnetic order, or give one to a crystal that really has none."], "caution": "The crystal's structure or ground state is in some doubt; see the notes after the results.", "structure": {"cell": {"a": 3.831, "b": 14.413, "c": 5.753}, "sites": [["Sr", "4a", 0, 0.1548, 0], ["Ir", "4a", 0, 0.4132, 0.0528], ["O", "4a", 0, 0.0778, 0.5707], ["O", "4a", 0, 0.3035, 0.2306], ["O", "4a", 0, 0.3472, 0.782], ["O", "4a", 0, 0.4687, 0.3846]], "relaxed_in": "r²SCAN", "starting_structure": "a calculated one from the Alexandria database"}, "values": {"sites": {"Ir": {"isomer_shift_mm_per_s": 0.58, "quadrupole_splitting_mm_per_s": -3.58, "Vzz_1e21_V_per_m2": -20.6, "asymmetry": 0.89, "Vzz_axis": "towards a neighbouring O", "contact_hyperfine_field_T": null}}}, "ground_state": {"method": "r²SCAN", "program": "dft", "energy_above_hull_meV_per_atom": 64, "magnetic_order": "antiferromagnetic"}, "notes_on_the_results": {"notes": ["The parameters are for atoms at rest. Velocities are for the γ ray of 73 keV. The splitting has the sign of eQVzz, for the ground level's tabulated quadrupole moment Q of +751 mb (Stone, IAEA, INDC(NDS)-0833, 2021).", "At Ir the calculation gives a contact hyperfine field of size 81.0 T.", "By Löwdin's projections in the DFT code, Ir's d orbitals hold 6.57 electrons, and dxy + dx²−y² − (dxz + dyz)/2 − dz² is −0.04, with z along the axis of Vzz. These counts move charge from anions to cations, so they compare only between sites with like neighbours, and to about 0.03 electron. A positive imbalance makes Vzz more positive, but uneven p orbitals, which aren't counted, often outweigh it.", "The isomer shift is against Ir metal, from the density at the nucleus by a straight line that is fitted to the measured shifts of 7 sites. So few sites make the known error itself unsure, and five of them are complex ions, which we calculated in salts of our own choice.", "The remaining notes are on the crystal's structure and ground state.", "Another structure of this formula, one built by analogy with a form of SrUO₄, in space group Pbcm, lies 51 meV per atom below the crystal.", "Without a U, the gap in r²SCAN of a compound with moments on an open d shell can be several times too narrow."]}, "run_times": {"this_property": ["r²SCAN single point with electric field gradients (24 atoms, 144 k-points, spin-polarised): 30 s on 16 vCPUs (Intel Xeon).", "r²SCAN single point (24 atoms, 144 k-points, spin-polarised): 45 s on 16 vCPUs (AMD EPYC).", "Together these used 20 vCPU-minutes."]}}